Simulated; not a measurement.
{"formula": "Mn3SnO8", "space_group": "R-3m", "property": "altermagnetism and spin splitting", "method": {"name": "r²SCAN+U (U = 1.7 eV on Mn)", "program": "dft", "known_error": "Its classing of a given order agreed with a second analysis for all 137 antiferromagnets in our tests, so it is as sure as the calculated order and structure."}, "notes": ["The values leave out spin–orbit coupling.", "The remaining notes are on the crystal's structure and ground state.", "In our tests on oxides, the gap in r²SCAN with a U missed measured ones by 0.5 eV on average, and was about as often too wide as too narrow.", "r²SCAN+U can choose the wrong magnetic order, or give one to a crystal that really has none."], "values": {"is_altermagnet": false, "largest_spin_moment_within_a_sphere_μB": 2.69}, "structure": {"cell": {"a": 5.705, "c": 15.181}, "sites": [["Mn", "9d", 0.5, 0, 0.5], ["Sn", "3a", 0, 0, 0], ["O", "6c", 0, 0, 0.2305], ["O", "18h", 0.1519, 0.8481, 0.0953]], "relaxed_in": "r²SCAN+U (U = 1.7 eV on Mn)", "starting_structure": "a calculated one from the Alexandria database"}, "ground_state": {"method": "r²SCAN+U", "program": "dft", "energy_above_hull_meV_per_atom": 143, "magnetic_order": "antiferromagnetic"}, "notes_on_the_results": {"notes": ["In the calculated order, spins are parallel out to 4.94 Å, and opposed in all of the Mn–Mn pairs at 5.32 Å and in none at 5.70 Å. The real crystal's pattern can be another.", "It isn't an altermagnet, since a translation takes one spin's atoms to the other's, which makes the two spins' bands the same at every k-point. None of the orders that were searched is one.", "The remaining notes are on the crystal's structure and ground state.", "Another structure of this formula, one from the Materials Project in space group P6_3mc, lies 78 meV per atom below the crystal."]}}